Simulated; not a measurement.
{"material": "amorphous SiO₂/largely crystalline HfO₂ with an oxide layer of 75% Ti and 25% In", "family": "dipole layers between amorphous silica and largely crystalline hafnia", "design": {"dopant": "In", "codopant": "Ti", "share": 75}, "added_cations_1e14_per_cm2": {"In": 1.81, "Ti": 5.44}, "method": "Learned potentials made this structure. NEP89 quenched the two films, and PET-MAD relaxed them, and then, with every mass set to 25 u, melted the middle of the stack at 5000 K, held it at 3200 K for 4.5 ps, cooled it to 1400 K in 9 ps and then to 100 K, and relaxed it. r²SCAN at 500 eV (PAW, Γ point, dipole correction) then relaxed it for up to 12 steps, towards 0.12 eV/Å. Atoms tagged 0 stayed where the potentials put them, and those tagged 2 moved as one body. The undoped stacks' and crystalline oxides' values were calculated beforehand in the DFT code, with the same PAW files. A threshold shift is the vacuum step of a blank, which is the same stack with a layer of HfO₂, less this stack's.", "check_against_measurements": "This method missed its check: for six elements, differences between mean shifts were 0.32 V off, where 0.25 was allowed and predicting no change gives 0.44. That supports a large change's direction, and not its size. The other quantities are unchecked. No measured shift was compared for In. Measured with Ti alone, in other stacks: about +0.25 V for 1 nm of its oxide (Maeng et al., Applied Physics Letters 96, 082905, 2010).", "limits": "There is no silicon channel, gate metal or fixed charge, and the layer was put at the interface by hand. The potentials have no explicit long-range electrostatics. PET-MAD's energies favour large dipoles more than r²SCAN's do, so it probably exaggerates differences between layers. The slab's free faces can set its gap. The melt's height is fixed by an assumed volume for each oxide, which the added thickness mostly repeats.", "note": "This is one small glass. Its step scatters from glass to glass by 0.6 to 1.2 V, depending on the layer, so only the mean of many is a prediction. A state's shares are as the DFT code divides it among the atoms, and another division would give other shares.", "zero_of_the_shifts": "The blank only adds HfO₂ to HfO₂, which should shift nothing, yet its vacuum step lies 0.26 ± 0.05 V from that of the stack with no layer, for an unknown cause. So the zero of these shifts is unsure by about that much, and those from the blank were mostly more negative than the measured ones. This layer's mean shift is negative from the blank and positive from the stack with no layer, so the calculation doesn't show which way it moves a threshold.", "threshold_shift_of_all_cells_V": {"mean": -0.133, "standard_error": 0.06, "cells": 127, "mean_from_the_stack_with_no_layer": 0.128}, "r2SCAN": {"vacuum_step_hafnia_less_silica_eV": -1.052, "slab_gap_eV": 3.191, "highest_filled_state_shares": {"O": 0.96, "Si": 0.0, "Hf": 0.04, "In": 0.0, "Ti": 0.0}, "lowest_empty_state_shares": {"O": 0.21, "Si": 0.01, "Hf": 0.07, "In": 0.01, "Ti": 0.7}, "threshold_shift_V": -0.3, "largest_force_left_eV_per_angstrom": 0.086, "dopants": {"In": {"effective_coordination_number": 4.84, "oxygen_bond_angstrom": 2.137, "share_of_its_oxygens_on_Si": 0.3, "share_of_its_oxygens_on_Hf": 0.6}, "Ti": {"effective_coordination_number": 3.92, "oxygen_bond_angstrom": 1.838, "share_of_its_oxygens_on_Si": 0.26, "share_of_its_oxygens_on_Hf": 0.7}}, "Si_O_Si_bridges": 41, "oxygens_on_one_Si": 14, "O_O_bonds": 0}, "structure_from_the_learned_potentials": {"cell_angstrom": [10.5, 10.5, 29.0], "elements": "O O O O Si O O Si O Si O Si O O O O O Si Si O O Si Si Si O Si O O O Si O O O Si Si O O O Si O Si O O Si O Si O O Si O O O O O Si O O O O O O Si O Si Si O O O Si O O Si O O Hf O O O O O Hf O Hf Hf O O O Hf Hf O Hf Hf O O Hf Hf O O O O O O O O O Hf O O Hf Hf O O O O O O O Hf O O O Hf Hf Hf O Hf Hf O O O Hf O O O Hf O O O Hf O Hf O Hf O O O O O O In O Ti Ti Ti Ti O O O O O Ti Ti O In O O O", "tags": "11101010110011101010101001111111010100000111000000000001100111001111000111221212221211212222211111112212122121221211212111211122221221122111212211111111111111111111111", "positions_angstrom": [[0.347, 5.058, 14.326], [7.954, 8.446, 9.788], [5.7, 3.989, 13.58], [5.884, 2.443, 5.668], [9.829, 1.676, 10.857], [0.564, 1.267, 5.583], [7.095, 2.023, 12.592], [8.22, 1.629, 8.468], [8.515, 6.017, 9.764], [3.117, 5.942, 10.431], [4.979, 0.571, 7.434], [3.121, 4.092, 7.851], [7.284, 9.444, 12.332], [0.795, 9.234, 9.978], [1.256, 9.908, 12.605], [8.508, 2.124, 5.429], [9.582, 0.106, 11.153], [9.2, 8.319, 6.046], [1.795, 8.319, 9.142], [8.0, 7.351, 5.44], [5.478, 0.668, 10.108], [5.835, 0.018, 8.687], [8.12, 8.419, 11.392], [1.862, 1.843, 8.946], [3.276, 1.653, 5.8], [4.464, 7.987, 9.111], [8.54, 2.13, 9.978], [3.3, 4.813, 9.285], [9.128, 5.355, 12.384], [9.435, 5.697, 13.96], [6.962, 4.434, 11.273], [1.87, 6.868, 9.871], [7.012, 6.582, 7.717], [7.994, 5.649, 11.279], [3.934, 6.487, 6.338], [3.246, 9.023, 9.348], [9.583, 1.3, 7.665], [5.411, 6.386, 5.644], [4.66, 1.943, 6.618], [0.157, 7.94, 5.396], [6.974, 6.236, 6.115], [10.147, 2.264, 12.333], [3.131, 1.753, 9.893], [6.22, 3.32, 12.185], [1.915, 0.639, 7.854], [9.534, 1.0, 6.062], [1.792, 3.168, 7.983], [2.84, 7.321, 5.479], [8.152, 7.243, 8.677], [7.395, 0.229, 8.28], [2.162, 9.77, 5.593], [4.149, 7.168, 7.78], [7.429, 4.682, 5.797], [3.195, 5.057, 6.563], [1.643, 8.293, 5.976], [1.941, 1.45, 14.296], [4.484, 6.911, 10.329], [9.048, 9.944, 5.795], [7.467, 2.858, 7.71], [9.686, 8.219, 11.784], [2.892, 5.382, 11.894], [4.326, 1.484, 10.91], [4.41, 3.12, 7.707], [1.981, 0.748, 6.209], [2.786, 2.314, 15.387], [0.616, 1.891, 9.937], [5.721, 8.914, 8.816], [2.449, 1.914, 16.96], [7.337, 3.072, 6.102], [9.196, 7.953, 7.649], [1.437, 8.235, 7.573], [0.19, 9.453, 11.445], [8.326, 5.02, 15.01], [3.533, 0.704, 18.995], [2.189, 0.589, 23.176], [0.437, 6.988, 23.6], [5.679, 1.721, 17.645], [2.193, 9.836, 21.591], [10.013, 5.96, 19.192], [5.69, 9.843, 21.588], [9.188, 0.591, 23.174], [5.69, 7.316, 21.789], [9.221, 7.919, 18.972], [5.689, 0.593, 23.172], [1.374, 6.974, 17.218], [7.437, 8.174, 19.871], [5.689, 2.066, 21.782], [6.932, 6.167, 16.517], [7.44, 8.43, 22.072], [7.44, 4.548, 23.545], [5.689, 5.843, 23.177], [0.441, 3.176, 22.074], [3.941, 4.547, 23.548], [7.33, 3.369, 19.966], [7.397, 0.599, 13.937], [9.253, 8.756, 15.51], [7.251, 0.738, 19.635], [3.989, 8.47, 19.925], [8.62, 7.475, 17.052], [5.816, 6.936, 18.02], [0.439, 4.546, 23.545], [9.19, 7.311, 21.779], [3.266, 9.794, 15.252], [7.442, 6.99, 23.599], [9.342, 10.369, 13.918], [7.44, 3.18, 22.071], [2.189, 7.309, 21.785], [9.033, 9.826, 18.236], [3.938, 8.428, 22.075], [9.084, 4.117, 19.222], [7.44, 9.798, 23.546], [0.438, 9.795, 23.542], [0.265, 3.098, 19.882], [2.19, 2.059, 21.784], [2.87, 9.18, 17.594], [9.973, 2.2, 15.084], [3.937, 6.989, 23.604], [7.44, 0.558, 17.548], [9.191, 2.062, 21.784], [7.776, 10.121, 15.82], [5.72, 9.668, 17.807], [2.229, 9.597, 19.459], [3.939, 3.179, 22.073], [4.085, 0.273, 17.037], [5.631, 4.624, 16.279], [2.198, 2.463, 19.032], [2.189, 5.839, 23.177], [5.689, 4.594, 21.59], [3.939, 1.739, 23.6], [3.941, 9.797, 23.549], [5.829, 8.302, 13.373], [7.438, 1.74, 23.597], [9.187, 9.839, 21.588], [3.967, 2.98, 19.964], [5.777, 2.168, 19.576], [9.19, 4.588, 21.587], [0.439, 1.737, 23.603], [0.466, 8.55, 19.867], [8.874, 3.417, 16.203], [3.934, 8.532, 12.816], [9.189, 5.842, 23.171], [6.377, 7.299, 14.94], [0.44, 8.425, 22.071], [2.192, 4.588, 21.592], [8.729, 2.158, 17.897], [5.737, 10.075, 14.176], [7.255, 7.049, 11.857], [3.1, 3.836, 14.989], [0.99, 0.72, 19.344], [2.29, 5.368, 13.823], [7.935, 4.728, 17.643], [3.088, 10.003, 13.365], [5.673, 8.31, 19.097], [5.508, 3.266, 15.222], [0.988, 5.447, 18.023], [2.324, 4.402, 18.46], [4.929, 2.908, 11.325], [9.284, 7.288, 14.241], [10.406, 4.149, 17.309], [7.158, 2.242, 15.405], [2.138, 8.263, 16.036], [0.13, 1.23, 13.783], [2.644, 7.12, 14.801], [9.453, 0.754, 19.796], [3.83, 0.716, 12.239], [0.603, 9.187, 15.753], [4.343, 1.711, 15.395]]}, "structure_after_r2SCAN": {"cell_angstrom": [10.5, 10.5, 29.0], "elements": "O O O O Si O O Si O Si O Si O O O O O Si Si O O Si Si Si O Si O O O Si O O O Si Si O O O Si O Si O O Si O Si O O Si O O O O O Si O O O O O O Si O Si Si O O O Si O O Si O O Hf O O O O O Hf O Hf Hf O O O Hf Hf O Hf Hf O O Hf Hf O O O O O O O O O Hf O O Hf Hf O O O O O O O Hf O O O Hf Hf Hf O Hf Hf O O O Hf O O O Hf O O O Hf O Hf O Hf O O O O O O In O Ti Ti Ti Ti O O O O O Ti Ti O In O O O", "tags": "11101010110011101010101001111111010100000111000000000001100111001111000111221212221211212222211111112212122121221211212111211122221221122111212211111111111111111111111", "positions_angstrom": [[0.318, 5.178, 14.342], [7.921, 8.439, 9.769], [5.705, 4.013, 13.476], [5.884, 2.443, 5.668], [9.809, 1.694, 10.836], [0.564, 1.267, 5.583], [7.005, 1.979, 12.504], [8.22, 1.629, 8.468], [8.576, 6.02, 9.725], [3.122, 5.956, 10.41], [4.979, 0.571, 7.434], [3.121, 4.092, 7.851], [7.172, 9.388, 12.254], [0.748, 9.227, 9.943], [1.175, 9.956, 12.547], [8.508, 2.124, 5.429], [9.527, 0.125, 11.095], [9.2, 8.319, 6.046], [1.784, 8.328, 9.137], [8.0, 7.351, 5.44], [5.49, 0.672, 10.107], [5.835, 0.018, 8.687], [8.073, 8.381, 11.367], [1.862, 1.843, 8.946], [3.276, 1.653, 5.8], [4.453, 7.998, 9.101], [8.536, 2.17, 9.958], [3.307, 4.83, 9.27], [9.201, 5.404, 12.319], [9.393, 5.755, 13.91], [7.061, 4.384, 11.21], [1.874, 6.879, 9.865], [7.012, 6.582, 7.717], [8.047, 5.629, 11.225], [3.934, 6.487, 6.338], [3.233, 9.029, 9.35], [9.583, 1.3, 7.665], [5.411, 6.386, 5.644], [4.66, 1.943, 6.618], [0.157, 7.94, 5.396], [6.974, 6.236, 6.115], [10.063, 2.29, 12.314], [3.154, 1.766, 9.84], [6.223, 3.329, 12.095], [1.915, 0.639, 7.854], [9.534, 1.0, 6.062], [1.792, 3.168, 7.983], [2.84, 7.321, 5.479], [8.152, 7.243, 8.677], [7.395, 0.229, 8.28], [2.162, 9.77, 5.593], [4.149, 7.168, 7.78], [7.429, 4.682, 5.797], [3.195, 5.057, 6.563], [1.643, 8.293, 5.976], [1.83, 1.506, 14.119], [4.496, 6.926, 10.328], [9.048, 9.944, 5.795], [7.467, 2.858, 7.71], [9.639, 8.236, 11.764], [2.908, 5.392, 11.87], [4.34, 1.533, 10.861], [4.41, 3.12, 7.707], [1.981, 0.748, 6.209], [2.69, 2.333, 15.203], [0.63, 1.88, 9.959], [5.709, 8.92, 8.813], [2.312, 1.979, 16.768], [7.337, 3.072, 6.102], [9.196, 7.953, 7.649], [1.437, 8.235, 7.573], [0.127, 9.472, 11.396], [8.236, 5.016, 14.844], [3.336, 0.745, 18.811], [1.975, 0.65, 22.948], [0.222, 7.048, 23.372], [5.47, 1.736, 17.443], [1.978, 9.896, 21.364], [9.79, 5.998, 18.997], [5.476, 9.904, 21.36], [8.974, 0.651, 22.946], [5.475, 7.377, 21.561], [9.012, 7.947, 18.786], [5.475, 0.654, 22.944], [0.998, 7.08, 16.991], [7.222, 8.223, 19.651], [5.475, 2.127, 21.554], [6.748, 6.182, 16.353], [7.226, 8.49, 21.844], [7.226, 4.608, 23.317], [5.475, 5.903, 22.949], [0.226, 3.236, 21.846], [3.726, 4.607, 23.32], [7.114, 3.358, 19.749], [7.201, 0.483, 13.78], [9.138, 8.813, 15.464], [7.06, 0.722, 19.364], [3.788, 8.527, 19.713], [8.395, 7.45, 16.896], [5.586, 6.956, 17.804], [0.225, 4.606, 23.317], [8.976, 7.372, 21.551], [3.112, 9.82, 15.11], [7.228, 7.05, 23.371], [9.174, 10.367, 13.833], [7.226, 3.24, 21.843], [1.975, 7.369, 21.558], [8.873, 9.82, 17.916], [3.724, 8.488, 21.848], [8.874, 4.15, 19.039], [7.225, 9.858, 23.319], [0.224, 9.856, 23.314], [0.077, 3.152, 19.672], [1.975, 2.119, 21.556], [2.689, 9.178, 17.426], [9.89, 2.177, 15.044], [3.723, 7.049, 23.376], [7.224, 0.605, 17.285], [8.976, 2.122, 21.556], [7.515, 10.018, 15.633], [5.521, 9.688, 17.592], [2.016, 9.659, 19.26], [3.724, 3.24, 21.846], [3.9, 0.288, 16.866], [5.502, 4.57, 16.159], [2.004, 2.545, 18.818], [1.975, 5.9, 22.949], [5.474, 4.655, 21.362], [3.724, 1.799, 23.372], [3.726, 9.857, 23.321], [5.624, 8.204, 13.165], [7.224, 1.801, 23.369], [8.973, 9.9, 21.361], [3.77, 3.033, 19.733], [5.56, 2.144, 19.383], [8.976, 4.649, 21.36], [0.225, 1.797, 23.375], [0.257, 8.609, 19.648], [8.688, 3.402, 16.031], [3.728, 8.529, 12.623], [8.975, 5.902, 22.943], [6.108, 7.172, 14.717], [0.226, 8.485, 21.843], [1.977, 4.648, 21.364], [8.565, 2.155, 17.734], [5.505, 9.969, 13.97], [7.238, 6.99, 11.792], [3.107, 3.834, 14.816], [0.79, 0.78, 19.076], [2.249, 5.421, 13.766], [7.741, 4.726, 17.458], [3.038, 10.046, 13.249], [5.458, 8.336, 18.878], [5.361, 3.251, 15.076], [0.748, 5.506, 17.798], [2.115, 4.484, 18.218], [4.938, 2.978, 11.202], [9.159, 7.334, 14.203], [10.195, 4.164, 17.152], [7.016, 2.152, 15.32], [1.968, 8.313, 15.887], [0.008, 1.195, 13.731], [2.662, 7.13, 14.773], [9.255, 0.793, 19.506], [3.82, 0.806, 12.191], [0.498, 9.332, 15.521], [4.213, 1.664, 15.2]]}, "run_times": ["melt and quench of 2 cells with the learned potential PET-MAD, 64 runs (167 atoms): 2,274 to 6,223 s each on 4 vCPUs (AMD EPYC, Intel Xeon).", "r²SCAN relaxation, 128 runs (167 atoms): 106 to 886 s each on 16 vCPUs (AMD EPYC, Intel Xeon).", "HSE06 single point, 4 runs (167 atoms): 436 to 831 s each on 16 vCPUs (AMD EPYC, Intel Xeon)."]}